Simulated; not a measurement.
{"formula": "BaSr2RhO6", "space_group": "P2_1/c", "property": "electric field gradients and quadrupole couplings", "method": {"name": "r²SCAN", "program": "dft", "known_error": "In our tests on 74 crystals, none a known magnet or with a U, 83 quadrupole couplings lay typically 10% from the measured ones, but small ones can be far off, and in four salts with nearly degenerate d orbitals Fe's Mössbauer splittings were mostly 1.6 to 3 times too large."}, "notes": ["The gradients are for atoms at rest. Vzz is the tensor's principal value of largest size. A coupling is the size of eQVzz/h, for the isotope's tabulated quadrupole moment Q (Stone, IAEA, INDC(NDS)-0833, 2021). A site's number counts its element's sites in the structure's order.", "The gradients are those of the magnetic state, whose order, uneven filling of the orbitals or slight distortion can give a site a gradient or an asymmetry that the structure's symmetry forbids. Where it makes a site's atoms differ, the largest is given. An NQR line leaves out the hyperfine field of that order, which would split it.", "The remaining notes are on the crystal's structure and ground state.", "r²SCAN can choose the wrong magnetic order, or give one to a crystal that really has none."], "caution": "Some of these results are doubtful; see the notes after them.", "values": {"sites": {"Ba": {"Vzz_1e21_V_per_m2": -13.7, "asymmetry": 0.27, "isotope": "137Ba", "quadrupole_coupling_size_MHz": 78.4, "highest_NQR_line_MHz": 39.7}, "Sr": {"Vzz_1e21_V_per_m2": 6.15, "asymmetry": 0.98, "isotope": "87Sr", "quadrupole_coupling_size_MHz": 45.4, "highest_NQR_line_MHz": 6.93}, "Rh": {"Vzz_1e21_V_per_m2": 2.02, "asymmetry": 0.75}, "O1": {"Vzz_1e21_V_per_m2": 6.76, "asymmetry": 0.2, "Vzz_axis": "towards a neighbouring Rh", "isotope": "17O", "quadrupole_coupling_size_MHz": 4.18, "highest_NQR_line_MHz": 1.25}, "O2": {"Vzz_1e21_V_per_m2": 8.2, "asymmetry": 0.17, "Vzz_axis": "towards a neighbouring Rh", "isotope": "17O", "quadrupole_coupling_size_MHz": 5.08, "highest_NQR_line_MHz": 1.51}, "O3": {"Vzz_1e21_V_per_m2": 7.98, "asymmetry": 0.06, "Vzz_axis": "towards a neighbouring Rh", "isotope": "17O", "quadrupole_coupling_size_MHz": 4.94, "highest_NQR_line_MHz": 1.48}}}, "structure": {"cell": {"a": 5.813, "b": 6.309, "c": 10.204, "beta": 123.99}, "sites": [["Ba", "2a", 0, 0, 0], ["Sr", "4e", 0.2199, 0.0489, 0.7343], ["Rh", "2d", 0.5, 0, 0.5], ["O", "4e", 0.1902, 0.1603, 0.4662], ["O", "4e", 0.2598, 0.7493, 0.9113], ["O", "4e", 0.4069, 0.0808, 0.2926]], "relaxed_in": "r²SCAN", "starting_structure": "a calculated one from the Alexandria database"}, "ground_state": {"method": "r²SCAN", "program": "dft", "energy_above_hull_meV_per_atom": 92, "magnetic_order": "antiferromagnetic"}, "notes_on_the_results": {"notes": ["By Löwdin's projections, O1's p orbital along the axis of Vzz holds 1.52 electrons, and the two across it 1.68 each on average; O2's p orbital along the axis of Vzz holds 1.50 electrons, and the two across it 1.69 each on average; O3's p orbital along the axis of Vzz holds 1.51 electrons, and the two across it 1.69 each on average. These counts move charge from anions to cations, so they compare only between sites with like neighbours, and to about 0.03 electron. In our tests an imbalance of under 0.2 electron followed the gradient poorly.", "Where the asymmetry is near 1, Vzz's sign and axis say little.", "The remaining notes are on the crystal's structure and ground state.", "Without a U, the gap in r²SCAN of a compound with moments on an open d shell can be several times too narrow.", "The ground state leaves out spin–orbit coupling, which is strong on Rh, and can change or remove the moments, and with them the order and any gap."]}, "run_times": {"this_property": ["r²SCAN single point with electric field gradients (40 atoms, 72 k-points, spin-polarised): 74 s on 16 vCPUs (AMD EPYC).", "r²SCAN single point (40 atoms, 72 k-points, spin-polarised): 1.8 min on 16 vCPUs (AMD EPYC).", "Together these used 48 vCPU-minutes."]}}